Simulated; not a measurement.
{"step": "NiF* → Ni* + F*", "face": "NiSi(111)", "about": "Part of a network of reactions for the thermal atomic layer deposition of NiSi on itself. The slab was cut from the crystal at rev-vdW-DF2's lattice (a = 5.156, b = 3.364, c = 5.600 Å), and is 8.2 Å thick, with its lowest 57% of atoms held and Ni and Si outermost. In rev-vdW-DF2 it had the lowest surface energy, by only 1 to 3%, of 39 endings of 9 low-index faces that aren't polar, each in its smallest cell, at chemical potentials midway between those of the film's equilibria with its two neighbouring solids. In rev-vdW-DF2's tests of this slab with Cl, CO and an adatom, a finer k-mesh than the energies' moved an energy of adsorption by up to 0.01 eV (0.8%), a wider cell (where the site was the same) by 0.009 eV (0.7%), and more held layers by 0.03 eV (2.3%), where the percentages are of those energies' mean size.", "method": "Plane-wave PAW DFT in our DFT code. rev-vdW-DF2 made the structures and vibrations, from starts that learned potentials proposed, and r²SCAN+rVV10, optB88-vdW and RPBE are single points on those structures. optB88-vdW is close kin to rev-vdW-DF2, so their agreement shows little, and RPBE has no dispersion, so it binds large fragments too weakly. A star marks what is adsorbed. Each fragment is alone in its cell on a clean face, where a film that grows is crowded and rough. Energies are electronic, with no zero-point energy unless they say so. The slab is Ni42Si48, with its lowest 51 atoms held, in a cell of 1.16 nm² by 22.5 Å, with a dipole correction. Its k-mesh is 2×2 shifted for structures and 3×3 shifted for energies, which are extrapolated from a Gaussian smearing of 0.2 eV. Each energy had a search for lower electronic states. rev-vdW-DF2's also tested for a magnet, and the other methods have spin only where it found one. Wavenumbers are with the slab held still, so by the reduced mass the stretch of a bond to one of its atoms is too low, by up to about half where that atom is much the lighter. Reactants and products are each at their lowest found, and apart, from runs that aren't among those timed here. Atoms count as bonded within 1.22 times the sum of their covalent radii plus 0.1 Å, and hollows of different stacking aren't told apart.", "search": "The learned potential PET-MAD began 18 scans and 40 guesses with the bonds half made, and refined the lowest, which it also tried at 24 other places. Another learned potential climbed from 32 copies of the lowest tops. DFT tried 2 of the lowest paths, and a lower one may exist. Moves between sites and conformers are taken to be faster than the step. One calculator jumped between all these structures, which is the likely cause of any warning on its trajectory's energy.", "known_errors": ["Against 15 barriers of small molecules on Ru, Rh, Ir and NiAl, derived from measurements (three are those of functionals that match molecular beams, one of them RPBE), the mean absolute error was 0.41 eV (46% of the mean size) in rev-vdW-DF2, 0.50 (55%) in r²SCAN+rVV10, 0.35 (39%) in optB88-vdW and 0.16 (18%) in RPBE. On average rev-vdW-DF2 put the 7 from the gas 0.56 eV (77%) too low, the 5 splittings on the surface 0.29 eV (31%) too low and the 3 recombinations 0.28 eV (22%) too high. In rev-vdW-DF2, 29 differences between them of over 0.2 eV (0.87 on average) were 58% off, and 86% had the right sign. So rev-vdW-DF2 missed our pass mark (0.2 eV and 25%, with differences under 50% off and 85% right in sign). RPBE met it. Trends between faces are barely tested. No measured case had a halogen, a precursor or a large ligand, or was on Mo or a silicide.", "In all 26 whole reactions that were checked against tabulated enthalpies (of metal halides, carbonyls and RuO₄), all four methods put the way from the gaseous precursor to the film too far uphill, by a mean 1.6 to 1.9 eV a molecule (47% to 57% of the mean size). Their spread doesn't show this error, and how it's shared among the steps is unknown.", "A random 162 steps were searched again on PET-MAD alone, about three times as hard and from another seed. In rev-vdW-DF2 its top was over 0.1 eV lower (about 14% of a typical barrier) in 24, and that much higher in 11. Only 10 of the lower ones were converged saddles that lead to the products, and those were at most 0.5 eV lower.", "As a test of the program alone, VASP made r²SCAN+rVV10 single points on the same structures for 1099 steps of smaller fragments without spin. Its barriers differed from our DFT code's by a mean 0.004 eV (0.6% of their mean size), and by at most 0.03."], "outcome": "In DFT a rough band between a minimum of the reactants and one of the products showed no saddle above both, so the top is the highest minimum on it.", "top_above_the_reactants_eV": {"rev-vdW-DF2": 0.0, "r²SCAN+rVV10": 0.0, "optB88-vdW": 0.0, "RPBE": 0.0, "range": "0.00 eV, of values near zero (0.00 eV without RPBE)"}, "reaction_energy_eV": {"rev-vdW-DF2": -1.0, "r²SCAN+rVV10": -1.09, "optB88-vdW": -0.98, "RPBE": -1.0, "range": "0.11 eV, 11% of their mean size (0.11 eV without RPBE)", "signs": "agree"}, "rates": {"about": "By transition-state theory, at kT/h over the highest in free energy of the top and the two sides, with no tunnelling, diffusion or count of equivalent paths. Where two fragments meet, a constant is per site, and is to be multiplied by both coverages. The adsorbate's atoms vibrate harmonically on a rigid slab, with imaginary modes and those under 50 cm⁻¹ raised to that, which understates the entropy of what is loosely bound.", "°C": [200, 300, 400], "forward": {"rev-vdW-DF2_zero_point_change_to_the_top_eV": 0.0, "rev-vdW-DF2_prefactor_over_the_top_at_300_°C_per_s": "1.2e+13", "log10_rate_constant_per_s": {"rev-vdW-DF2": [13.0, 13.1, 13.1], "r²SCAN+rVV10": [13.0, 13.1, 13.1], "optB88-vdW": [13.0, 13.1, 13.1], "RPBE": [13.0, 13.1, 13.1], "range": [0.0, 0.0, 0.0], "range_without_RPBE": [0.0, 0.0, 0.0]}}, "backward": {"rev-vdW-DF2_zero_point_change_to_the_top_eV": -0.01, "rev-vdW-DF2_prefactor_over_the_top_at_300_°C_per_s": "1.8e+13", "log10_rate_constant_per_s": {"rev-vdW-DF2": [2.6, 4.5, 5.9], "r²SCAN+rVV10": [1.7, 3.8, 5.3], "optB88-vdW": [2.8, 4.7, 6.0], "RPBE": [2.6, 4.5, 5.9], "range": [1.1, 0.9, 0.7], "range_without_RPBE": [1.1, 0.9, 0.7]}}}, "in_rev-vdW-DF2": {"apart": {"NiF*": "Ni to 3 Ni and 3 Si; F to 1 Si", "Ni*": "Ni to 3 Ni and 3 Si", "F*": "F to 1 Si"}, "along_the_path": {"before": {"eV_against_the_top_on_the_structures_mesh": 0.0, "parting_Ni1–F2_Å": 2.26, "bonded": "Ni to 3 Ni and 3 Si; F to 1 Si"}, "top": {"eV_against_the_top_on_the_structures_mesh": 0.0, "parting_Ni1–F2_Å": 2.26, "bonded": "Ni to 3 Ni and 3 Si; F to 1 Si"}, "after": {"eV_against_the_top_on_the_structures_mesh": -0.18, "parting_Ni1–F2_Å": 3.38, "bonded": "Ni to 3 Ni and 4 Si; F to 1 Si"}}, "at_the_top": {"bonds_to_the_slab_Å": {"Ni1–Si(s)": [2.25, 2.27, 2.28], "Ni1–Ni(s)": [2.42, 2.64, 2.72], "F2–Si(s)": [1.71]}, "bader_charge_e": -0.99, "bader_charges_e": {"Ni1": -0.16, "F2": -0.83}, "work_function_eV": {"clean": 4.92, "with_it": 5.09}, "d_band_centre_of_the_bonded_atoms_when_clean_eV": -2.14, "largest_move_of_a_slab_atom_Å": 0.49, "wavenumbers_cm-1": "100 149 151 203 220 502", "structure_Å": "Ni1 0.00 0.00 0.43; F2 -0.87 -1.61 1.76; Ni(s) 0.70 -1.69 -1.58; Ni(s) 1.23 0.96 -1.43; Si(s) -0.81 1.83 -0.60; Si(s) -1.21 -1.90 0.11; Ni(s) -2.54 0.15 -0.29; Si(s) 2.12 -0.74 0.07"}}, "run_times": ["a search for a fragment's poses with the learned potential PET-MAD (92 atoms): 260 s on 16 vCPUs (AMD EPYC).", "a search for a step's saddles with the learned potential PET-MAD (92 atoms): 925 s on 16 vCPUs (AMD EPYC).", "rev-vdW-DF2 search for a saddle and its ends in our DFT code, with the learned potential PET-MAD choosing the steps (92 atoms): 1,513 s on 16 vCPUs (AMD EPYC).", "rev-vdW-DF2 relaxation of a slab in our DFT code (90 atoms): 40 s on 16 vCPUs (AMD EPYC).", "rev-vdW-DF2 single point on a slab in our DFT code, with a search for lower electronic states, 3 runs (90 to 92 atoms): 17 to 332 s each on 16 vCPUs (AMD EPYC).", "r²SCAN+rVV10 single point on a slab in our DFT code, with a search for lower electronic states, 2 runs (90 to 92 atoms): 106 to 163 s each on 16 vCPUs (AMD EPYC).", "optB88-vdW single point on a slab in our DFT code, with a search for lower electronic states, 2 runs (90 to 92 atoms): 37 to 64 s each on 16 vCPUs (AMD EPYC).", "RPBE single point on a slab in our DFT code, with a search for lower electronic states, 2 runs (90 to 92 atoms): 27 to 53 s each on 16 vCPUs (AMD EPYC).", "searches for saddles and their ends with a learned potential, and not DFT (92 atoms): 22 s on one shared H100.", "rev-vdW-DF2 force constants of an adsorbate by finite differences in our DFT code (92 atoms): 205 s on 16 vCPUs (AMD EPYC)."]}